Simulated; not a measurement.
{"formula": "Li2MoO3(TeO3)", "space_group": "P2_1/c", "property": "relaxed structure and ground state", "method": {"name": "vdW-DF-cx", "program": "VASP 6.6.1", "in_general": "The crystal is relaxed with density functional theory in VASP, a plane-wave PAW code, using vdW-DF-cx, a nonlocal van der Waals functional, with spin. DFT starts from a learned potential's guess (PET-MAD or PET-OMat) where that lies near the starting structure, and from the starting structure too where the guess goes far. A few collinear magnetic orders are tried wherever a moment survives, and the relaxation keeps the starting symmetry unless such an order lowers it. All this is at 0 K, for perfectly ordered crystals, without zero-point energy, spin–orbit coupling or a Hubbard U. VASP gives the energies, forces and stresses, and our own optimiser moves the atoms and the cell, with the stress corrected for the finite cutoff."}, "structure": {"cell": {"a": 5.367, "b": 12.991, "c": 8.464, "beta": 124.78}, "sites": [["Li", "4e", 0.0384, 0.0709, 0.2335], ["Li", "4e", 0.2591, 0.1494, 0.0162], ["Mo", "4e", 0.4711, 0.0919, 0.755], ["Te", "4e", 0.1882, 0.7052, 0.9358], ["O", "4e", 0.1461, 0.0566, 0.7535], ["O", "4e", 0.1927, 0.6936, 0.7051], ["O", "4e", 0.2199, 0.2507, 0.6936], ["O", "4e", 0.3077, 0.0205, 0.1595], ["O", "4e", 0.3223, 0.0953, 0.5087], ["O", "4e", 0.3385, 0.6548, 0.4665]], "relaxed_in": "vdW-DF-cx", "starting_structure": "a measured one from the Crystallography Open Database", "before_relaxation": {"space_group": "P2_1/c", "cell": {"a": 5.383, "b": 13.003, "c": 8.454, "beta": 124.62}, "sites": [["Li", "4e", 0.0323, 0.07, 0.2329], ["Li", "4e", 0.2581, 0.1476, 0.0164], ["Mo", "4e", 0.4702, 0.0897, 0.7528], ["Te", "4e", 0.1861, 0.7078, 0.9346], ["O", "4e", 0.1642, 0.0534, 0.7641], ["O", "4e", 0.1935, 0.6919, 0.7115], ["O", "4e", 0.2164, 0.2489, 0.6916], ["O", "4e", 0.3038, 0.0197, 0.1633], ["O", "4e", 0.3102, 0.0909, 0.5079], ["O", "4e", 0.3346, 0.6559, 0.4671]]}}, "values": {"volume_Å3_per_atom": 12.12, "density_g_per_cm3": 4.57, "formation_energy_eV_per_atom": -1.877, "band_gap_eV": 2.91, "least_direct_gap_eV": 3.0, "magnetic_order": "none"}, "measured": ["Measured at 293 K: a = 5.383 Å, b = 13.003 Å, c = 8.454 Å and β = 124.62° (Nguyen and Halasyamani, Inorganic Chemistry, 2012; COD 4330275). The relaxed volume is 0.5% smaller. In the measured cell, the relaxed fractional coordinates put every atom within 0.10 Å of its measured place."], "notes_on_the_results": {"notes": ["Relaxed Li₂MoO₃(TeO₃): space group P2_1/c, 40 atoms in the primitive cell, 12.12 Å³ per atom, 4.57 g/cm³", "Neighbours: Li1 has 5 O (4 at 1.95 to 2.06 and 1 at 2.61 Å) [1 more O at 2.98 Å]. Li2 has 5 O at 2.00 to 2.29 Å. Mo has 6 O (3 at 1.76 to 1.80 and 3 at 2.10 to 2.35 Å) [MoO₆ octahedron, uneven bonds, angles 76 to 105°]. Te has 3 O (1 at 1.90, 1 at 1.95 and 1 at 1.97 Å) [TeO₃ trigonal pyramid]. O1 has 1 Mo at 1.80 Å and 2 Li at 1.96 and 2.29 Å. O2 has 1 Te at 1.97 Å, 1 Mo at 2.10 Å and 1 Li at 2.13 Å. O3 has 1 Te at 1.90 Å, 2 Li at 2.08 and 2.61 Å and 1 Mo at 2.35 Å. O4 has 1 Mo at 1.76 Å and 2 Li at 1.99 and 2.00 Å. O5 has 1 Mo at 1.76 Å and 1 Li at 1.95 Å. O6 has 1 Te at 1.95 Å, 2 Li at 2.06 and 2.08 Å and 1 Mo at 2.13 Å. The shortest Li–Li distance is 2.88 Å and Li–Mo 3.10 Å.", "Formation energy: −1.877 eV per atom, from bcc Li (space group Im-3m), bcc Mo (space group Im-3m), trigonal Te (space group P3_121) and O₂ molecules.", "Magnetism: no moments survive from a start with parallel spins.", "Band gap (vdW-DF-cx): 2.91 eV, indirect, from Γ to the zone-boundary point k = (0, 0.5, 0.5). The least direct gap is 3.00 eV, at Γ. Here k is in the reciprocal axes of the conventional cell."]}, "run_times": {"this_calculation": ["The learned potential PET-MAD, first guess at the structure, which DFT may not use (40 atoms): 56 s on 4 vCPUs (AMD EPYC).", "VASP, vdW-DF-cx single point, 2 runs (40 atoms): 3.5 min (12 k-points, spin-polarised, light settings) and 8.8 min (48 k-points) on 32 vCPUs.", "The learned potential PET-OMat, finite-difference Hessian to precondition DFT's relaxation (40 atoms): 17 s on 4 vCPUs (AMD EPYC).", "VASP, vdW-DF-cx relaxation (40 atoms, 12 k-points, 4 steps): 7.5 min on 32 vCPUs (AMD EPYC).", "VASP, vdW-DF-cx single point with band energies (40 atoms, 20 k-points, bands at 125 k-points): 18 min on 32 vCPUs (AMD EPYC).", "Together these used 20 vCPU-hours."]}}